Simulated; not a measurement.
{"material": "amorphous Hf₈₇Lu₁₃ oxynitride with 31% N", "family": "amorphous high-κ oxides", "design": {"base": "Hf", "second": "Lu", "second_percent": 13, "third": null, "third_percent": 0, "fourth": null, "fourth_percent": 0, "nitrogen": 31}, "nominal_atomic_percent": {"Hf": 32.52, "Lu": 4.86, "N": 19.41, "O": 43.21}, "method": "One cell of this glass, which learned potentials quenched from the melt and DFT then relaxed. One cell's values scatter about the glass's. Springs kept the hot anions from pairing. So fast a quench leaves more disorder than a real glass has, and the composition may really crystallise or unmix. VASP then calculated the cells in r²SCAN+rVV10 at one k-point, without spin. A cell counts as relaxed if no force is over 0.15 eV/Å. A learned potential proposes how the ions follow a strain or a field, and directions in which it slides are pinned. That can leave one cell's modulus a fifth too high. The moduli are Voigt's averages, an upper bound. Neighbours are counted within 1.32 times the cation's usual distance to its three nearest anions, and their means are over the cations. The mean bond length averages each kind of bond's median. The formation energy is from the elements' crystals and molecules, whose runs had their own cutoff and k-meshes, with no correction. The electrons' responses are plain r²SCAN's. The spectrum is of independent electrons on a finer mesh, with the empty bands raised by HSE06's shift. Tauc's line is fitted where α is 30,000 to 200,000 per cm, and no gap is given where it ends well below the cells' lowest transitions. The index is at 633 nm, from ε∞ in a finite field, with that spectrum's dispersion.", "check_against_measurements": {"summary": "Against measurements on dense films and bulk glasses of oxides and oxynitrides, this method's mean error, and its root-mean-square error in a change, were: density 1% low and 5% (45 cases); Young's modulus 18% low and 21% (29 cases); index 1% high and 3% (34 cases); dielectric constant κ 3% low and 37% (76 cases); Tauc gap 13% low and 23% (31 cases, and 1 with no value). Over amorphous materials of all sorts, they were 1% high and 2% for 50 bond lengths, and 1% high and 13% for 53 coordination numbers. No formation energy or thermal conductivity was compared.", "properties": {"density": {"bar": "met", "least_change_taken_as_resolved": "12%"}, "Young's modulus": {"bar": "missed, with an error in a change of 21% (23% among films), against a bar of 11% and 64% for predicting no change", "least_change_taken_as_resolved": "26%"}, "refractive index": {"bar": "missed, with an error in a change of 4.1% among films, against a bar of 3.5% and 19% for predicting no change", "least_change_taken_as_resolved": "7%"}, "dielectric constant κ": {"bar": "missed, with an error in a change of 37% (45% among films), against a bar of 15% and 90% for predicting no change", "least_change_taken_as_resolved": "57%"}, "Tauc gap": {"bar": "missed, with an error in a change of 23%, against a bar of 9% and 39% for predicting no change", "least_change_taken_as_resolved": "26%"}, "mean bond length": {"bar": "missed, with an error in a change of 2.7% among films, against a bar of 2% and 22% for predicting no change", "least_change_taken_as_resolved": "4%"}, "mean coordination number": {"bar": "missed, with an error in a change of 13% (15% among films), against a bar of 10% and 69% for predicting no change", "least_change_taken_as_resolved": "17%"}}}, "atoms_in_the_cell": {"Hf": 32, "Lu": 5, "N": 19, "O": 43}, "density_g_per_cm3": 9.763, "youngs_modulus_gpa": 136.565, "mean_coordination": 5.838, "mean_bond_length_angstrom": 2.124, "formation_energy_ev_per_atom": -3.082, "static_dielectric_constant": 22.609, "refractive_index": 2.307, "tauc_gap_ev": 3.611, "bulk_modulus_gpa": 124.475, "shear_modulus_gpa": 51.841, "electronic_dielectric_constant": 5.061, "hse06_gap_between_levels_at_gamma_ev": 3.633, "failures": [], "structure_from_the_learned_potential": {"cubic_cell_side_angstrom": 10.926, "positions_angstrom": {"Hf": [[6.61, 1.45, 5.12], [7.509, 9.985, 2.778], [6.684, 10.317, 7.744], [1.403, 10.729, 9.252], [5.4, 4.511, 4.949], [0.727, 1.972, 7.083], [3.168, 5.064, 7.289], [3.728, 2.603, 10.284], [6.324, 3.969, 8.385], [7.428, 7.717, 5.149], [7.081, 1.247, 10.833], [0.906, 2.751, 4.027], [5.157, 7.051, 2.214], [8.165, 7.345, 8.342], [4.467, 9.348, 4.337], [3.944, 8.26, 7.386], [10.381, 5.567, 3.394], [0.722, 4.649, 9.638], [1.882, 10.424, 1.729], [10.593, 8.544, 2.639], [1.605, 10.332, 5.479], [3.792, 1.873, 6.303], [4.804, 10.112, 10.844], [9.243, 2.681, 9.065], [9.466, 10.021, 10.585], [5.827, 4.062, 1.353], [9.386, 10.593, 5.613], [4.029, 1.426, 2.9], [5.117, 6.256, 10.116], [2.323, 6.734, 4.714], [0.231, 1.919, 0.727], [0.478, 7.782, 7.692]], "Lu": [[8.553, 2.844, 3.102], [2.331, 7.733, 10.615], [8.63, 4.749, 5.9], [8.749, 5.995, 0.513], [2.699, 4.522, 1.878]], "N": [[7.251, 3.36, 4.876], [6.317, 8.3, 3.402], [5.012, 1.063, 10.112], [3.929, 5.86, 5.595], [9.187, 1.551, 10.886], [0.037, 1.08, 5.393], [2.802, 8.648, 5.641], [7.899, 8.838, 6.959], [4.668, 2.52, 4.548], [2.212, 0.592, 7.319], [1.463, 4.809, 3.601], [4.102, 2.889, 1.368], [5.074, 5.134, 2.963], [9.038, 9.415, 1.558], [5.295, 4.156, 10.194], [0.376, 10.838, 0.398], [3.905, 6.558, 8.523], [4.752, 3.582, 7.131], [1.991, 1.573, 2.593]], "O": [[7.679, 10.53, 9.501], [10.482, 2.321, 2.542], [8.247, 3.999, 7.78], [4.881, 8.053, 0.312], [7.212, 2.28, 9.086], [3.568, 7.761, 3.263], [5.124, 9.352, 8.738], [6.5, 10.55, 1.055], [1.898, 1.638, 10.168], [2.235, 8.787, 8.428], [3.332, 0.204, 4.683], [0.904, 9.977, 3.511], [1.345, 8.448, 1.439], [5.469, 8.857, 6.018], [6.774, 5.979, 5.979], [10.068, 3.839, 4.592], [10.292, 6.739, 1.716], [8.707, 7.874, 10.122], [1.52, 6.318, 6.701], [10.906, 9.345, 6.383], [8.795, 4.726, 2.229], [10.814, 9.277, 9.185], [2.778, 9.919, 10.633], [3.939, 10.449, 1.952], [10.526, 1.057, 8.527], [3.473, 6.064, 0.63], [6.546, 6.038, 0.849], [6.747, 6.018, 8.871], [1.148, 3.89, 0.516], [2.062, 3.079, 5.942], [10.88, 3.617, 8.059], [5.436, 0.718, 6.7], [5.762, 0.08, 3.776], [8.878, 6.431, 4.537], [6.962, 2.453, 1.599], [0.386, 7.288, 4.101], [8.247, 0.691, 3.961], [8.876, 9.131, 4.273], [2.528, 3.984, 8.997], [7.964, 0.677, 6.593], [9.75, 6.602, 7.516], [0.875, 6.611, 9.504], [9.634, 4.372, 10.219]]}}, "structure_relaxed_by_dft": {"cubic_cell_side_angstrom": 10.865, "positions_angstrom": {"Hf": [[6.605, 1.511, 5.141], [7.445, 9.985, 2.757], [6.649, 10.317, 7.713], [1.426, 10.637, 9.203], [5.299, 4.422, 4.891], [0.737, 1.968, 7.07], [3.148, 5.005, 7.235], [3.708, 2.559, 10.197], [6.291, 3.975, 8.353], [7.416, 7.783, 5.102], [7.028, 1.241, 10.802], [0.912, 2.719, 4.016], [5.113, 7.012, 2.213], [8.046, 7.292, 8.126], [4.427, 9.317, 4.278], [3.97, 8.098, 7.253], [10.293, 5.541, 3.288], [0.686, 4.604, 9.562], [1.86, 10.363, 1.716], [10.481, 8.514, 2.628], [1.583, 10.271, 5.427], [3.755, 1.82, 6.282], [4.804, 9.991, 10.701], [9.148, 2.608, 8.964], [9.393, 9.913, 10.475], [5.823, 4.011, 1.381], [9.304, 10.538, 5.672], [4.07, 1.379, 2.862], [5.09, 6.204, 10.094], [2.305, 6.678, 4.647], [0.188, 1.913, 0.706], [0.503, 7.74, 7.654]], "Lu": [[8.513, 2.84, 3.108], [2.306, 7.666, 10.566], [8.704, 4.836, 5.938], [8.634, 5.987, 0.371], [2.708, 4.437, 1.887]], "N": [[7.182, 3.481, 4.885], [6.261, 8.296, 3.366], [4.965, 1.01, 9.973], [4.002, 5.955, 5.62], [9.106, 1.543, 10.814], [0.05, 1.088, 5.383], [2.797, 8.61, 5.57], [7.983, 8.972, 6.868], [4.641, 2.514, 4.511], [2.222, 0.576, 7.296], [1.454, 4.802, 3.595], [4.114, 2.818, 1.337], [4.934, 5.074, 2.931], [8.947, 9.392, 1.529], [5.272, 4.099, 10.175], [0.357, 10.77, 0.373], [3.912, 6.446, 8.488], [4.742, 3.561, 7.062], [2.012, 1.577, 2.594]], "O": [[7.606, 10.485, 9.482], [10.43, 2.267, 2.543], [8.178, 3.918, 7.706], [4.809, 7.977, 0.338], [7.125, 2.269, 9.062], [3.52, 7.711, 3.234], [5.181, 9.175, 8.68], [6.408, 10.48, 1.045], [1.876, 1.613, 10.122], [2.291, 8.687, 8.354], [3.322, 0.24, 4.69], [0.866, 9.937, 3.488], [1.313, 8.394, 1.449], [5.487, 8.828, 5.958], [7.03, 6.288, 6.433], [10.009, 3.848, 4.537], [10.162, 6.74, 1.646], [8.637, 7.866, 9.943], [1.537, 6.273, 6.637], [0.003, 9.286, 6.36], [8.71, 4.666, 2.108], [10.825, 9.172, 9.15], [2.78, 9.855, 10.595], [3.908, 10.318, 2.024], [10.452, 0.994, 8.454], [3.423, 5.987, 0.612], [6.48, 5.998, 0.925], [6.857, 5.916, 9.085], [1.131, 3.861, 0.501], [2.066, 3.09, 5.934], [10.768, 3.608, 7.962], [5.404, 0.717, 6.665], [5.747, 0.133, 3.782], [8.714, 6.391, 4.383], [6.88, 2.349, 1.698], [0.337, 7.226, 4.075], [8.207, 0.727, 4.012], [8.833, 9.122, 4.236], [2.476, 3.893, 8.89], [7.938, 0.813, 6.637], [9.702, 6.562, 7.42], [0.845, 6.55, 9.444], [9.565, 4.303, 10.124]]}}, "run_times": ["melt and quench on the learned potential PET-MAD-S 1.6 (with VASP's single points, to correct its pressure), 6 runs (96 to 102 atoms): 4,231 to 6,561 s each on 4 vCPUs (Intel Xeon).", "r²SCAN+rVV10 relaxation in VASP, 6 runs (96 to 102 atoms): 1,178 to 6,562 s each on 16 vCPUs (AMD EPYC, Intel Xeon).", "r²SCAN response to a field in VASP, 3 runs (99 to 102 atoms): 1,319 to 6,287 s each on 16 vCPUs (AMD EPYC, Intel Xeon).", "r²SCAN+rVV10 force constants in VASP, 3 runs (99 to 102 atoms): 762 to 1,410 s each on 16 vCPUs (AMD EPYC, Intel Xeon).", "r²SCAN+rVV10 elastic constants in VASP, 5 runs (96 to 102 atoms): 1,062 to 2,000 s each on 16 vCPUs (AMD EPYC, Intel Xeon).", "HSE06 levels in VASP, 3 runs (99 to 102 atoms): 432 to 490 s each on 16 vCPUs (AMD EPYC).", "r²SCAN optical spectrum in VASP, 3 runs (99 to 102 atoms): 618 to 1,113 s each on 16 vCPUs (AMD EPYC, Intel Xeon)."]}